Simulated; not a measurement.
{"formula": "CsYCdS3", "space_group": "Cmcm", "property": "effective masses", "method": {"name": "r²SCAN+rVV10 without spin–orbit coupling or phonons, as the bare bands' conductivity masses, averaged over each edge's carriers at 300 K", "program": "The DFT code and BoltzTraP2 26.3.1", "known_error": "In our tests against HSE06 with spin–orbit coupling, r²SCAN's mean masses were 8% off for the electrons of 12 semiconductors and 13% off for the holes of nine, which were mostly too light."}, "notes": ["A carrier's mass is the harmonic mean over directions.", "The distance to the next band is the least at one k-point, among the states within 0.1 eV of the edge.", "Coordinates of k are in the reciprocal axes of the conventional cell.", "The remaining notes are on the crystal's structure and ground state.", "The gap in r²SCAN+rVV10 is typically 20 to 30% too narrow, by our tests."], "structure": {"cell": {"a": 4.114, "b": 15.322, "c": 10.725}, "sites": [["Cs", "4c", 0, 0.2615, 0.25], ["Y", "4a", 0, 0, 0], ["Cd", "4c", 0, 0.5452, 0.25], ["S", "4c", 0, 0.9456, 0.25], ["S", "8f", 0, 0.3821, 0.544]], "relaxed_in": "r²SCAN+rVV10", "starting_structure": "a calculated one from the Alexandria database"}, "values": {"electron_mass_mₑ": 0.73, "electron_masses_by_direction_mₑ": {"along a": 0.34, "along b": 1.6, "along c": 1.8}, "electron_density_of_states_mass_mₑ": 0.97, "effective_density_of_conduction_states_at_300_K_per_cm3": 2.4e+19, "conduction_bottom_at": "zone-boundary point k = (0, 1, 0)", "distance_to_the_next_conduction_band_eV": 0.17, "hole_mass_mₑ": 1.7, "hole_masses_by_direction_mₑ": {"along b": 1.4, "along a": 1.5, "along c": 2.7}, "hole_density_of_states_mass_mₑ": 3.0, "effective_density_of_valence_states_at_300_K_per_cm3": 1.3e+20, "valence_top_at": "Γ", "distance_to_the_next_valence_band_eV": 0.0}, "ground_state": {"method": "r²SCAN+rVV10", "program": "dft", "energy_above_hull_meV_per_atom": 15, "magnetic_order": "none"}, "run_times": {"this_property": ["r²SCAN+rVV10 single point with band energies, 6 runs (12 atoms, 48 k-points): from 7 s (bands at 250 k-points) to 24 s (bands at 320 k-points) on 16 vCPUs, summing to 81 s.", "BoltzTraP2, band interpolation and Boltzmann transport (12 atoms, 8 bands, 631 irreducible k-points): 14 s on 4 vCPUs (Intel Xeon).", "Together these used 23 vCPU-minutes."]}}